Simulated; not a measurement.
{"formula": "Sr3TeS2", "space_group": "Immm", "property": "point defect", "of": {"defect": "La on Sr's site", "site": ["Sr", "4i", 0, 0, 0.3176]}, "method": {"name": "r²SCAN+rVV10 supercell at one k-point, searched from several starting structures in PBEsol, corrected for its size, and set against HSE06's band edges", "program": "VASP 6.6.1, with our DFT code for the band edges and the permittivity, and pydefect 0.10.1 for the correction"}, "notes": ["Charges from +1 to −3 were calculated, in a supercell of 48 atoms whose images lie 10.8 Å apart. There, at one mean-value k-point, away from Γ, VASP relaxed 21 defect structures with PBEsol, and then, with r²SCAN+rVV10, the best at each charge that the defect held. A relaxation stops, often at its first step in the second functional, once it is predicted to gain under 4 meV more in the first or 8 meV in the second, and that gain is counted. One that runs out of steps may have up to 50 meV left. The size correction (after Kumagai and Oba) uses a static permittivity of 10.6 to 14.2 by axis. Of two sites it is on the one that is lowest at a charge of +1, by 0.03 eV in PBEsol. Its other charges were started only there, and on another site its levels may differ.", "The remaining notes are on the crystal's structure and ground state.", "The gap in r²SCAN+rVV10 is typically 20 to 30% too narrow, by our tests.", "With spin–orbit coupling a gap in r²SCAN+rVV10 is usually too narrow, so it needn't be nearer the real one than the gap without."], "caution": "Some of these results are doubtful; see the notes after them.", "values": {"host_band_gap_eV": 2.65, "stable_charges": [1, 0], "transition_levels": [{"charges": "+1/0", "above_valence_band_eV": 2.56, "below_conduction_band_eV": 0.08, "kind": "probably a shallow donor"}], "formation_energy_with_fermi_level_at_valence_band_top_eV": {"+1": -1.84, "0": 0.72}, "formation_energy_with_fermi_level_in_mid_gap_eV": -0.52, "growth_for_these_energies": {"favours_the_defect": "most", "chemical_potentials_from_elements_at_0_K_eV": {"La": 0.0, "Sr": -0.05}, "in_equilibrium_with": ["the phases into which the crystal would decompose, in its place", "solid SrS from the Materials Project", "solid LaS from the Materials Project"]}, "unpaired_electrons": {"+1": 0, "0": 1}}, "structure": {"cell": {"a": 4.384, "b": 6.296, "c": 13.246}, "sites": [["Sr", "2a", 0, 0, 0], ["Sr", "4i", 0, 0, 0.3176], ["Te", "2d", 0.5, 0, 0.5], ["S", "4j", 0.5, 0, 0.165]], "relaxed_in": "r²SCAN+rVV10", "starting_structure": "a calculated one from the Alexandria database"}, "ground_state": {"method": "r²SCAN+rVV10", "program": "our DFT code", "energy_above_hull_meV_per_atom": 55, "magnetic_order": "none"}, "notes_on_the_results": {"notes": ["Aligned by the mean electrostatic potential, HSE06's valence-band top lies 0.30 eV below r²SCAN+rVV10's, and its conduction-band bottom 0.19 eV above r²SCAN+rVV10's, whose gap is 2.16 eV with the supercell's settings. These values leave out spin–orbit coupling, which narrows the ground state's gap by 0.10 eV. Unless it is said below, a deep level stays put while those edges move, so its depth changes by that edge's shift.", "At a charge of 0 the electron has a wide orbital made of the band's own states, so that electron's energy is counted from the conduction-band bottom, and moves with it from r²SCAN to HSE06.", "At a charge of +1, it has 4 S at 2.88 to 3.02 Å and 2 Te at 3.23 Å, where Sr had 4 S at 2.98 to 3.16 Å and 2 Te at 3.26 Å. At a charge of 0, with one unpaired electron, it has 4 S at 2.89 to 3.05 Å and 2 Te at 3.24 Å, where Sr had 4 S at 2.98 to 3.16 Å and 2 Te at 3.26 Å.", "These energies put the crystal 55 meV per atom above its competing phases of other formulas, so it is taken as level with them, which narrows the chemical potentials' range or fixes them.", "Where La has a partly filled d or f shell, its levels are less sure, since r²SCAN misplaces such a shell. At a charge of −1 the extra electrons spread widely from each of the search's usual starting structures that settled in PBEsol, whose conduction band lies too low. So four distorted starting structures were relaxed again at a k-point where that band lies 0.73 eV higher. None gave a settled structure with those electrons localised in the gap. A DX centre isn't ruled out.", "With the Fermi level at the valence-band top, the formation energy is 3.52 eV at a charge of −1, 6.52 eV at −2 and 9.75 eV at −3. By these runs those charges are never stable, and in a larger cell the defect may not keep them.", "With the Fermi level less than 1.84 eV above the valence-band top its energy is below zero, so it would form until it had pushed the Fermi level back. No growth is in equilibrium with so unstable a crystal. Its own atoms' chemical potentials are on average 0.06 eV higher than those that are used, and one element's may be many times that, which would shift the formation energies, but not the levels.", "The level (+1/0) is probably shallow, since nearly all of its depth is the correction for the cell's size. Only the nearest neighbours are listed, so longer bonds may be left out. HSE06 often makes so wide a gap too narrow, by a few tenths of an eV or, in the widest, by over 2 eV, so levels may lie further from one edge or both than is given, and one just inside the true gap may be missed. The edges' error also passes into the formation energies of charged states, and of those with a shallow or localised carrier."], "on_the_method": {"known_error": "Twenty donors' levels were 0.15 eV from measured ones on average, but the seven deeper than 0.1 eV were 0.4 off and the worst 1.4; formation energies were 0.5 eV off for Schottky and Frenkel pairs, nearly all in halides, and a like calculation of neutral oxygen vacancies was 0.8 eV off."}}, "run_times": {"this_property": ["Our DFT code, r²SCAN single point, 2 runs (6 atoms): 6 s (48 k-points) and 10 s (192 k-points) on 4 vCPUs (AMD EPYC).", "Our DFT code, r²SCAN single point with band energies, 3 runs (6 atoms): from 8 s (48 k-points, bands at 24 k-points) to 13 s (48 k-points, bands at 78 k-points) on 4 vCPUs, summing to 31 s.", "Our DFT code, HSE06 single point with band energies (6 atoms, 48 k-points, bands at 2 k-points): 45 s on 16 vCPUs (Intel Xeon).", "Our DFT code, r²SCAN DFPT Γ-point phonons, permittivity and Born charges with their ground state (6 atoms, 72 k-points, further k-points of its own for the field's response): 37 s on 16 vCPUs (Intel Xeon).", "pydefect, finite-size charge corrections, 26 runs: 1 to 3 s each on 4 vCPUs, summing to 58 s.", "Its runs, timed or not, include those on the perfect crystal, and any on an element, but not those behind its hull of competing phases."]}}